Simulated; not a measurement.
{"formula": "Sc4Ru2PdSn", "space_group": "R-3m", "property": "optical response and colour of a metal", "method": {"name": "r²SCAN", "program": "dft", "known_error": "In our tests on 21 metals, its reflectance near 633 nm missed the measured one by 4 percentage points in the median, but by 19 to 28 in copper, TiN and AuAl₂, and in an earlier test by 38 in VN."}, "notes": ["The spectrum is that of independent particles, without local fields or spin–orbit coupling. The free electrons' damping isn't calculated, but taken as 0.1 eV. The transitions between bands are smeared by 0.1 eV, and their lifetimes, which would smooth peaks and dips, are left out.", "A reflectance is a flat surface's at normal incidence, and the colour is that of its mirror reflection in daylight. They and ε are means over polarisations. The film is free-standing and has that mean ε, and the sunlight is AM1.5G. The sphere is far smaller than the wavelength, and a value for a range is a mean over photon energy. The dip is the lowest clear local minimum from 390 to 750 nm, and its place is only rough.", "The lowest plasmon is taken as the first energy at which ε₁ rises through zero with an ε₂ under 2, or under 5 if that zero is sharp. The strongest peak of energy loss can lie far higher. Over 8 eV ε₁ often grazes zero, so the plasmon can be many eV wide, and another zero could have counted. Its energy hasn't been tested against measurement."], "values": {"unscreened_plasma_energy_of_free_electrons_eV": 3.92, "least_unscreened_plasma_energy_over_polarisations_eV": 3.79, "polarisation_of_plasmon_and_onset": "none, as they are those of the mean ε", "lowest_plasmon_eV": 13.41, "interband_onset_eV": null, "reflectance_percent": {"450 nm": 41, "550 nm": 42, "633 nm": 40, "650 nm": 41}, "permittivity_at_633_nm": {"ε1": 2.3, "ε2": 11}, "dip_in_reflectance": {"wavelength_nm": 620, "reflectance_percent": 40}, "interband_ε2": {"0.5 eV": 77, "0.75 eV": 61, "1 eV": 42, "1.25 eV": 19, "1.5 eV": 14, "2 eV": 11, "3 eV": 14, "5 eV": 11}, "colour_CIELAB": {"L*": 71, "a*": -2, "b*": 0, "C*": 2}, "sunlight_absorbed_by_an_opaque_piece_percent": 44, "daylight_through_a_10_nm_film_percent": 34, "width_of_hyperbolic_range_eV": 0.0, "absorption_of_a_small_sphere_in_water_um2_per_um3": {"400 to 700 nm": 16, "700 to 1350 nm": 7.7}, "mean_interband_ε2_from_800_to_2500_nm": 39}, "structure": {"cell": {"a": 4.66, "c": 22.977}, "sites": [["Sc", "6c", 0, 0, 0.1191], ["Sc", "6c", 0, 0, 0.3707], ["Ru", "6c", 0, 0, 0.249], ["Pd", "3a", 0, 0, 0], ["Sn", "3b", 0, 0, 0.5]], "relaxed_in": "r²SCAN", "starting_structure": "a calculated one from the Alexandria database"}, "ground_state": {"method": "r²SCAN", "program": "dft", "energy_above_hull_meV_per_atom": 86, "magnetic_order": "none"}, "notes_on_the_results": {"notes": ["The free electrons' plasma energy is 3.92 eV (4.0 across c and 3.8 along c). The mean ε₁ first rises through zero at 1.83 eV, but with an ε₂ of 11 that is too damped to count as a plasmon. The lowest zero that is sharp, or has little loss, is the plasmon at 13.41 eV.", "Up to 8 eV, the mean ε₂ of the transitions between bands has a local peak of 16 at 3.5 eV. It is already over 1 at 0.3 eV, the lowest energy that is looked at, so no onset is given. A clear window, in which it stays under 1 just above the plasmon, is looked for only where the plasmon lies under 5 eV.", "At 633 nm, depending on the polarisation, it reflects 41% across c and 38% along c, a contrast of 4 points by the unrounded values.", "Between 0.5 and 5 eV, a small sphere of it in water absorbs with its most prominent peak at 1.76 eV, where its cross-section for each volume is 17 μm² per μm³ and ε is −2.8 + 9.4i for the polarisation that absorbs most. By 5 eV that cross-section has risen further, to 50. The sphere's plasmon needs ε₁ near −3.5 and a small ε₂.", "From 0.58 eV to 0.78 eV, ε₁ is negative for one polarisation and positive for another, and that is the widest of several such stretches. But to count as hyperbolic it has to be larger in size than ε₂ in both, and no such range is 0.05 eV wide. Within that stretch it comes nearest at 0.68 eV, where ε is −33 + 63i across c and 13 + 68i along c."]}, "run_times": {"this_property": ["r²SCAN single point with independent-particle optics (8 atoms, 500 k-points, 133 bands, k·p interpolation between the k-points): 61 s on 4 vCPUs (AMD EPYC)."]}}